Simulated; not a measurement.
{"formula": "YScC", "space_group": "P2_1/m", "property": "a calculation that gave no result", "of": {"calculation": "magnetocrystalline anisotropy", "settings": {"functional": "r2SCAN", "self-consistent": false}}, "method": {"name": "magnetocrystalline anisotropy, for the crystal as relaxed in r²SCAN+rVV10", "program": "dft"}, "caution": "The crystal's structure or ground state is in some doubt; see the notes after the results.", "structure": {"cell": {"a": 6.011, "b": 3.467, "c": 6.259, "beta": 110.09}, "sites": [["Y", "2e", 0.002, 0.25, 0.2703], ["Sc", "2e", 0.4917, 0.25, 0.7057], ["C", "2e", 0.7358, 0.25, 0.4949]], "relaxed_in": "r²SCAN+rVV10", "starting_structure": "a calculated one from the Alexandria database"}, "ground_state": {"method": "r²SCAN+rVV10", "program": "dft", "energy_above_hull_meV_per_atom": 32, "magnetic_order": "ferromagnetic", "kind_of_order_is_decided_in_this_method": false}, "notes_on_the_results": {"notes": ["The anisotropy is not settled, since the spins' response to spin–orbit coupling could not be solved.", "The remaining notes are on the crystal's structure and ground state.", "Another structure of this formula, one from Alexandria in space group C2/m, lies 19 meV per atom below the crystal.", "The magnetic order is undecided, since no order with opposed spins was tried. DFT often gives a metal weak moments that the real one lacks, so this one's may not be real."]}, "run_times": {"this_calculation": ["r²SCAN single point with force-theorem magnetic anisotropy, stopped by an error (6 atoms, 324 k-points, spin-polarised): 21 s on 16 vCPUs (AMD EPYC)."]}}